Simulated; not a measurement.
{"formula": "Ba2Cu(AsO4)2", "space_group": "P-1", "property": "magnetic ground state among collinear orders", "method": {"name": "r²SCAN", "program": "dft", "known_error": "On insulators without a U in our tests, it told rightly whether a magnet has a net moment or is an antiferromagnet in 124 of 135, missed measured ordered moments by 0.4 μB on average, and gave an order to 9 of 22 that really have none. Its competing phases and elements may have used any of our builds. Put on one zero, their energies agreed within 0.13 meV per atom in nine of ten, but about one magnetic run in fifty ended in another state."}, "notes": ["The moments are spins alone, and a site's is that within a sphere whose radius is about 0.4 of its atom's shortest bond.", "A label such as O1 counts that element's sites, in the structure's order."], "caution": "Some of these results are doubtful; see the notes after them.", "structure": {"cell": {"a": 4.969, "b": 5.536, "c": 7.538, "alpha": 77.52, "beta": 80.82, "gamma": 82.91}, "sites": [["Ba", "2i", 0.2021, 0.4877, 0.6979], ["Cu", "1a", 0, 0, 0], ["As", "2i", 0.3724, 0.0793, 0.248], ["O", "2i", 0.2147, 0.2311, 0.0611], ["O", "2i", 0.2914, 0.2642, 0.4016], ["O", "2i", 0.2803, 0.9194, 0.8069], ["O", "2i", 0.2827, 0.7877, 0.3119]], "relaxed_in": "r²SCAN", "starting_structure": "a calculated one from the Open Quantum Materials Database"}, "values": {"magnetic_order": "antiferromagnetic", "kind_of_order_is_decided_in_this_method": true, "net_moment_μB_per_formula_unit": 0.0, "site_moments_μB": {"Cu": [0.66, -0.66], "O1": [0.07, -0.07], "O3": [0.06, -0.06]}, "list_of_orders": [{"order": "the ground state's order (spins opposed in all of the Cu–Cu pairs at 4.97 Å, none at 5.54 Å and all at 7.54 Å)", "energy_meV_per_magnetic_atom": -0.8}, {"order": "spins opposed in all of the Cu–Cu pairs at 4.97 Å, none at 5.54 Å and none at 7.54 Å", "energy_meV_per_magnetic_atom": -0.7}, {"order": "spins opposed in all of the Cu–Cu pairs at 4.97 Å, all at 5.54 Å and all at 7.54 Å", "energy_meV_per_magnetic_atom": -0.6}, {"order": "spins opposed in all of the Cu–Cu pairs at 4.97 Å, all at 5.54 Å and none at 7.54 Å", "energy_meV_per_magnetic_atom": -0.6}, {"order": "parallel spins", "energy_meV_per_magnetic_atom": 0}]}, "ground_state": {"method": "r²SCAN", "program": "dft", "energy_above_hull_meV_per_atom": 33}, "notes_on_the_results": {"notes": ["By their coarse meshes of k-points, the list's energies can be several meV off.", "The lowest orders that were compared lie within 1 meV per magnetic atom of each other, so in this method the crystal would order only below about 10 K, if at all, unless other pairs of spins couple more strongly.", "Spins are opposed in all of the Cu–Cu pairs at 4.97 Å and in none at 5.54 Å. The spins form alternating (101) layers, 4.3 Å apart.", "This is the lowest state found from 13 collinear starts. The list's distances and energies, per Cu, are from rougher runs with fewer k-points, on the structure relaxed from parallel spins. With the full k-points, and relaxed only where that promised a gain, this state lies 0.8 meV per Cu below parallel spins. Relaxing this order promised next to no gain, so its structure is the one to which the parallel start relaxed. The list leaves out further states, from −0.2 up.", "Without a U, the gap in r²SCAN of a compound with moments on an open d shell can be several times too narrow."]}}